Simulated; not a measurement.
{"formula": "NaLa(CO3)2", "space_group": "Pmc2_1", "property": "piezoelectric response", "method": {"name": "r²SCAN, from the Berry phases and stresses of strained cells, the Born charges and the vibrations at Γ, at 0 K", "program": "dft", "known_error": "In our tests of r²SCAN on three crystals like wurtzite, d₃₃ was 2 to 20% from the measured one, and a soft crystal's coefficients, or those whose electrons' and atoms' parts largely cancel, can be much further off."}, "notes": ["The coefficients are the independent ones of one domain, in Voigt's notation, with x along a and y in the plane of a and b. e is for a held strain, and d for a free crystal. Both change sign in the inverted crystal.", "The remaining notes are on the crystal's structure and ground state.", "The gap in r²SCAN is typically 20 to 30% too narrow, by our tests."], "values": {"largest_longitudinal_e_C_per_m2": 0.12, "largest_longitudinal_d_pC_per_N": 1.5, "largest_shear_d_pC_per_N": 3.0, "size_of_hydrostatic_d_pC_per_N": 0.2, "largest_longitudinal_g_mV_m_per_N": 21.7, "largest_thickness_coupling_k2_percent": 0.1, "largest_shear_thickness_coupling_k2_percent": 0.5, "largest_clamped_film_e31f_C_per_m2": 0.21, "largest_harvesting_figure_GPa": 0.66, "e_C_per_m2": {"e15": -0.09, "e24": 0.03, "e31": -0.17, "e32": 0.07, "e33": 0.08}, "d_pC_per_N": {"d15": -3.0, "d24": 0.8, "d31": -1.5, "d32": 0.3, "d33": 1.5}, "elastic_constants_GPa": {"C11": 169, "C12": 29.2, "C13": 59.1, "C22": 131, "C23": 55.4, "C33": 105, "C44": 37.1, "C55": 29.9, "C66": 23.1}}, "structure": {"cell": {"a": 5.171, "b": 6.439, "c": 7.188}, "sites": [["Na", "2a", 0, 0.0231, 0], ["La", "2b", 0.5, 0.365, 0.2986], ["C", "2a", 0, 0.4675, 0.969], ["C", "2b", 0.5, 0.0863, 0.7161], ["O", "2a", 0, 0.3557, 0.3866], ["O", "2b", 0.5, 0.2673, 0.6385], ["O", "4c", 0.2174, 0.3788, 0.0049], ["O", "4c", 0.288, 0.0081, 0.2527]], "relaxed_in": "r²SCAN", "starting_structure": "a calculated one from the Materials Project"}, "ground_state": {"method": "r²SCAN", "program": "dft", "energy_above_hull_meV_per_atom": 0, "magnetic_order": "none"}, "notes_on_the_results": {"notes": ["The longitudinal e is largest in size along (x, y, z) = (0.85, 0.00, 0.52), at −0.12 C/m². Of that, −0.18 comes from the electrons with the atoms held, and +0.06 from the atoms' shifts, to which the vibration at 1425 cm⁻¹ (75% C and 25% O, by kinetic energy) gives +0.13.", "A plate's most nearly longitudinal thickness vibration has a coupling k² of up to 0.1%, with the plate's normal along (x, y, z) = (0.79, 0.00, 0.61). Along it, the static permittivity with the cell held is 9.0, and the stiffness against stretching is 137 GPa. A shear thickness vibration's k² is up to 0.5%, with the normal along (x, y, z) = (0.45, 0.00, 0.89). Its motion is along (x, y, z) = (0.84, 0.00, −0.54), with an e of 0.11 C/m² in size and a stiffness at zero field of 34.8 GPa. The static permittivity along that normal is 8.0.", "In a film that its substrate holds in the plane, the transverse coefficient e₃₁,f, which is the charge on its faces for a stretch in the plane, is up to 0.21 C/m² in size, with the film's normal along c. With that normal, e₃₁,f is −0.21 C/m² for a stretch along (x, y, z) = (1.00, 0.00, 0.00), against +0.03 for one across that. Of the −0.21, −0.19 comes from the electrons with the atoms held, and −0.02 from the atoms' shifts. The harvesting figure e₃₁,f²/ε is up to 0.66 GPa, with the normal along c, where the film's relative permittivity is 7.6.", "In size, the largest longitudinal d is 1.5 pC/N, along (x, y, z) = (0.87, 0.00, 0.50). The largest voltage coefficient g of a plate with electrodes on its faces, which is d over the free crystal's permittivity, both along its normal, is 21.7 mV m/N, along c. The largest shear coefficient of any cut is 3.0 pC/N in size, with the field along (x, y, z) = (0.50, 0.00, 0.87), and the shear in a plane that contains the field. The hydrostatic coefficient, which is the polarisation that an equal pressure on all sides gives, is 0.2 pC/N in size. For a field along the polar axis, in whichever sense gives the larger result, the least of the three principal strain coefficients is −1.5 pC/N."]}, "run_times": {"this_property": ["r²SCAN DFPT Γ-point phonons, permittivity and Born charges with their ground state (20 atoms, 48 k-points, further k-points of its own for the field's response): 41 s on 16 vCPUs (AMD EPYC).", "r²SCAN single point with Berry-phase polarisation, 7 runs (20 atoms, 80 k-points): 22 to 28 s each on 4 vCPUs (AMD EPYC), summing to 2.9 min.", "Together these used 23 vCPU-minutes."]}}